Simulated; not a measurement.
{"formula": "Mg14TiVO16", "space_group": "P4/mmm", "property": "lattice thermal conductivity", "of": {"temperature_K": 300}, "method": {"name": "harmonic phonons by finite displacements in r²SCAN+U", "program": "Our DFT code for the forces and phonopy 4.13 for the interpolation, with our own scripts for the force constants and sums", "known_error": "In our tests of r²SCAN, 11 of 136 crystals with a measured structure had an imaginary mode, and in 7 crystals whose lowest mode was at 20i to 73i cm⁻¹, VASP's lay within 9 cm⁻¹ of it."}, "notes": ["Its magnetic state has less symmetry than its space group, as has any distortion that comes with it, which can split modes, and where it makes two kinds of one named point, the softer is listed.", "The remaining notes are on the crystal's structure and ground state.", "In our tests on oxides, the gap in r²SCAN with a U missed measured ones by 0.5 eV on average, and was about as often too wide as too narrow.", "r²SCAN+U can choose the wrong magnetic order, or give one to a crystal that really has none."], "caution": "Some of these results are doubtful; see the notes after them.", "structure": {"cell": {"a": 8.469, "c": 4.233}, "sites": [["Mg", "2e", 0, 0.5, 0.5], ["Mg", "4k", 0.2506, 0.2506, 0.5], ["Mg", "4l", 0.253, 0, 0], ["Mg", "4n", 0.2494, 0.5, 0], ["Ti", "1b", 0, 0, 0.5], ["V", "1d", 0.5, 0.5, 0.5], ["O", "1a", 0, 0, 0], ["O", "1c", 0.5, 0.5, 0], ["O", "2f", 0, 0.5, 0], ["O", "4j", 0.25, 0.25, 0], ["O", "4m", 0.2575, 0, 0.5], ["O", "4o", 0.2463, 0.5, 0.5]], "relaxed_in": "r²SCAN+U (U = 1.4 eV on Ti and 1 eV on V)", "starting_structure": "a calculated one from the Materials Project"}, "values": {"conductivity_W_per_m_K": null}, "ground_state": {"method": "r²SCAN+U", "program": "our DFT code", "energy_above_hull_meV_per_atom": 49, "magnetic_order": "antiferromagnetic"}, "notes_on_the_results": {"notes": ["No conductivity was calculated, since the Boltzmann equation needs every phonon to be real.", "There are imaginary modes at 4 of the 6 wavevectors that were calculated. The lowest calculated mode is 571i cm⁻¹ at Z. It has 71% of its kinetic energy on O and 29% on Mg. O moves furthest. So the crystal, as calculated, would distort at 0 K. But the noise in the force constants is put at 0.14 eV/Å², far above the usual. With a Hubbard U that can mean that the slightest shifts rearrange the electrons, so that the forces aren't proportional to them. The size of that frequency then means little.", "With a Hubbard U, so large an imaginary mode, beside unusually noisy force constants, may mean that the electrons' calculated state is itself unstable, or nearly so, to an order of charges or orbitals that its cell or symmetry leaves out. It then doesn't show that the real crystal distorts. So none of its frequencies counts as a value.", "Its d or f orbitals are ordered, and how its modes split depends on which of their states the search found.", "The remaining notes are on the crystal's structure and ground state.", "The lowest calculated mixture of competing phases rests on the fitted energy of V, with which that metal's compounds are usually off by 0.1 eV for each of its atoms, and seldom by over 0.3. Alloys and other metal-rich compounds of V are left out in r²SCAN+U, and one of them might lower the mixture."]}, "run_times": {"this_property": ["Our DFT code, r²SCAN+U single point, 249 runs (spin-polarised): from 63 s (64 atoms, 48 k-points) to 15 min (128 atoms, 24 k-points) on 16 vCPUs, summing to 24 h.", "Our DFT code, PBEsol+U single point, 2 runs (64 atoms, 16 k-points, spin-polarised): 17 to 31 s each on 16 vCPUs (Intel Xeon).", "Our DFT code, PBEsol+U search for the lowest filling of the orbitals (64 atoms, 4 k-points, spin-polarised, light settings): 3.4 min on 16 vCPUs (Intel Xeon).", "Our DFT code, PBEsol+U relaxation, 2 runs (64 atoms, spin-polarised): 78 s (16 k-points, 6 steps) and 1.9 min (80 k-points, 2 steps) on 16 vCPUs (Intel Xeon).", "Our DFT code, PBEsol+U single point with band energies, 2 runs (64 atoms, 80 k-points, spin-polarised): 34 s (bands at 48 k-points) and 97 s (bands at 16 k-points) on 16 vCPUs.", "Our DFT code, PBEsol+U DFPT permittivity and Born charges with their ground state (64 atoms, 30 k-points, further k-points of its own for the field's response, spin-polarised): 9.1 min on 16 vCPUs (Intel Xeon).", "phonopy, phonon spectrum and thermal properties from given force constants (32 atoms): 9 s on 4 vCPUs (AMD EPYC).", "phonopy, phonon density of states from given force constants (32 atoms): 4 s on 4 vCPUs (AMD EPYC).", "Together these used 385 vCPU-hours."]}}